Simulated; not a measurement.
{"formula": "Ba3Ta2S7", "space_group": "I4/mmm", "property": "electric field gradients and quadrupole couplings", "method": {"name": "r²SCAN+rVV10", "program": "dft", "known_error": "In our tests on 74 crystals, 83 quadrupole couplings of various elements lay typically 10% from the measured ones, and within 25% four times in five, though small ones can be far off."}, "notes": ["The gradients are for atoms at rest. Vzz is the tensor's principal value of largest size. A coupling is the size of eQVzz/h, for the isotope's tabulated quadrupole moment Q (Stone, IAEA, INDC(NDS)-0833, 2021). A site's number counts its element's sites in the structure's order.", "Spin–orbit coupling is left out, which can move the gradients at and beside Ta. In our tests it moved some heavy elements' by next to nothing, and Bi's in Bi₂Se₃ by over half."], "caution": "Some of these results are doubtful; see the notes after them.", "values": {"sites": {"Ba1": {"Vzz_1e21_V_per_m2": 0.49, "asymmetry": 0.0, "isotope": "137Ba", "quadrupole_coupling_size_MHz": 2.81, "highest_NQR_line_MHz": 1.4}, "Ba2": {"Vzz_1e21_V_per_m2": -2.89, "asymmetry": 0.0, "isotope": "137Ba", "quadrupole_coupling_size_MHz": 16.5, "highest_NQR_line_MHz": 8.25}, "Ta": {"Vzz_1e21_V_per_m2": null}, "S1": {"Vzz_1e21_V_per_m2": 1.84, "asymmetry": 0.0, "Vzz_axis": "along c (towards a neighbouring Ta)", "isotope": "33S", "quadrupole_coupling_size_MHz": 3.09, "highest_NQR_line_MHz": 1.54}, "S2": {"Vzz_1e21_V_per_m2": 2.94, "asymmetry": 0.0, "Vzz_axis": "along c (towards a neighbouring Ta)", "isotope": "33S", "quadrupole_coupling_size_MHz": 4.94, "highest_NQR_line_MHz": 2.47}, "S3": {"Vzz_1e21_V_per_m2": 2.0, "asymmetry": 0.19, "Vzz_axis": "at right angles to c (towards a neighbouring Ta)", "isotope": "33S", "quadrupole_coupling_size_MHz": 3.35, "highest_NQR_line_MHz": 1.69}}}, "structure": {"cell": {"a": 4.808, "c": 25.351}, "sites": [["Ba", "2a", 0, 0, 0], ["Ba", "4e", 0, 0, 0.1832], ["Ta", "4e", 0, 0, 0.4044], ["S", "2b", 0, 0, 0.5], ["S", "4e", 0, 0, 0.3048], ["S", "8g", 0, 0.5, 0.0954]], "relaxed_in": "r²SCAN+rVV10", "starting_structure": "a calculated one from the Alexandria database"}, "ground_state": {"method": "r²SCAN+rVV10", "program": "dft", "energy_above_hull_meV_per_atom": 30, "magnetic_order": "none"}, "notes_on_the_results": {"notes": ["In 10²¹ V/m², Vzz comes out as +1.27 (asymmetry 0.00) at Ta. That isn't given as a value, since it changes much with the k-points.", "At S3, a coarser mesh of k-points changes the gradient by 8%.", "By Löwdin's projections, S1's p orbital along the axis of Vzz holds 1.51 electrons, and the two across it 1.58 each on average; S2's p orbital along the axis of Vzz holds 1.53 electrons, and the two across it 1.63 each on average; S3's p orbital along the axis of Vzz holds 1.49 electrons, and the two across it 1.58 each on average. These counts move charge from anions to cations, so they compare only between sites with like neighbours, and to about 0.03 electron. In our tests an imbalance of under 0.2 electron followed the gradient poorly.", "At Ba1 and Ba2, a coarser mesh of k-points may change the gradient by up to a quarter, or by 0.04 × 10²¹ V/m² where it is small."]}, "run_times": {"this_property": ["r²SCAN+rVV10 single point with electric field gradients (12 atoms, 675 k-points): 12 s on 16 vCPUs (AMD EPYC).", "r²SCAN+rVV10 single point with electric field gradients (12 atoms, 288 k-points): 26 s on 4 vCPUs (AMD EPYC).", "r²SCAN+rVV10 single point (12 atoms, 288 k-points): 32 s on 4 vCPUs (AMD EPYC).", "Together these used 7.1 vCPU-minutes."]}}